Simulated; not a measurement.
{"formula": "WB4", "space_group": "P6_3/mmc", "property": "the elastic constants, and the bulk, shear and Young's moduli", "method": {"name": "small strains, starting from the crystal as relaxed in r²SCAN+D3", "program": "our DFT code", "run_in": "r²SCAN+D3", "as_run": ["Our DFT code strained the relaxed crystal, in r²SCAN+D3."], "in_general": "The cell is strained slightly along each independent direction, its atoms are relaxed, and the elastic constants are read from the stresses, in the ground state's own method and magnetic order. The moduli are Hill's means for a dense polycrystal at 0 K. They say how a perfect crystal gives at first, and nothing of when it yields or breaks. Our DFT code, VASP or ABINIT gives the forces and stresses, and our own scripts fit the constants to them. Outside our DFT code they also relax the atoms, and they correct VASP's stress for its cutoff.", "caveats": ["Two compounds called WB₄ have this group. This is the stoichiometric one, made under high pressure, and a model of the usual one, which is about WB₄.₂, is calculated apart."]}, "notes": ["Our DFT code strained the relaxed crystal, in r²SCAN+D3."], "values": {"bulk_modulus_in_GPa": 311, "shear_modulus_in_GPa": 236, "Young's_modulus_in_GPa": 565}, "structure": {"cell": {"a": 2.938, "c": 10.929}, "sites": [["W", "2c", "1/3", "2/3", 0.25], ["B", "4f", "1/3", "2/3", 0.0457], ["B", "4f", "1/3", "2/3", 0.6112]], "relaxed_in": "r²SCAN+D3", "starting_structure": "a calculated one from the Open Quantum Materials Database"}, "notes_on_the_results": {"notes": ["Elastic constants in GPa (atoms relaxed under strains of about 2%, x along a and y in the plane of a and b): C₁₁ = 594, C₁₂ = 122, C₁₃ = 102, C₃₃ = 1037, C₄₄ = 182.", "A polycrystal, by Hill's mean: bulk modulus 311 GPa, shear modulus 236 GPa, Young's modulus 565 GPa, Poisson's ratio 0.20."]}, "run_times": {"this_calculation": ["Our DFT code, r²SCAN+D3 relaxation in a fixed cell for the elastic constants, 4 runs (10 atoms, 3,703 k-points): from 7 s (3 steps) to 90 s (6 steps) on 16 vCPUs, summing to 3.2 min."]}}